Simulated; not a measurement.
{"material": "amorphous SiO₂/largely crystalline HfO₂ with an oxide layer of Te", "family": "dipole layers between amorphous silica and largely crystalline hafnia", "design": {"dopant": "Te", "codopant": null, "share": 50}, "added_cations_1e14_per_cm2": {"Te": 7.26}, "method": "Learned potentials made this structure. NEP89 quenched the two films, and PET-MAD relaxed them, and then, with every mass set to 25 u, melted the middle of the stack at 5000 K, held it at 3200 K for 4.5 ps, cooled it to 1400 K in 9 ps and then to 100 K, and relaxed it. r²SCAN at 500 eV (PAW, Γ point, dipole correction) then relaxed it for up to 12 steps, towards 0.12 eV/Å. Atoms tagged 0 stayed where the potentials put them, and those tagged 2 moved as one body. The undoped stacks' and crystalline oxides' values were calculated beforehand in the DFT code, with the same PAW files. A threshold shift is the vacuum step of a blank, which is the same stack with a layer of HfO₂, less this stack's.", "check_against_measurements": "This method missed its check: for six elements, differences between mean shifts were 0.32 V off, where 0.25 was allowed and predicting no change gives 0.44. That supports a large change's direction, and not its size. The other quantities are unchecked. No measured shift was compared for Te.", "limits": "There is no silicon channel, gate metal or fixed charge, and the layer was put at the interface by hand. The potentials have no explicit long-range electrostatics. PET-MAD's energies favour large dipoles more than r²SCAN's do, so it probably exaggerates differences between layers. The slab's free faces can set its gap. The melt's height is fixed by an assumed volume for each oxide, which the added thickness mostly repeats.", "note": "This is one small glass. Its step scatters from glass to glass by 0.6 to 1.2 V, depending on the layer, so only the mean of many is a prediction. A state's shares are as the DFT code divides it among the atoms, and another division would give other shares.", "zero_of_the_shifts": "The blank only adds HfO₂ to HfO₂, which should shift nothing, yet its vacuum step lies 0.26 ± 0.05 V from that of the stack with no layer, for an unknown cause. So the zero of these shifts is unsure by about that much, and those from the blank were mostly more negative than the measured ones.", "threshold_shift_of_all_cells_V": {"mean": -0.907, "standard_error": 0.072, "cells": 128, "mean_from_the_stack_with_no_layer": -0.642}, "r2SCAN": {"vacuum_step_hafnia_less_silica_eV": -0.736, "slab_gap_eV": 2.093, "highest_filled_state_shares": {"Si": 0.0, "O": 0.95, "Hf": 0.04, "Te": 0.0}, "lowest_empty_state_shares": {"Si": 0.01, "O": 0.42, "Hf": 0.02, "Te": 0.55}, "threshold_shift_V": -0.791, "largest_force_left_eV_per_angstrom": 0.1, "dopants": {"Te": {"effective_coordination_number": 3.41, "oxygen_bond_angstrom": 1.937, "share_of_its_oxygens_on_Si": 0.5, "share_of_its_oxygens_on_Hf": 0.42}}, "Si_O_Si_bridges": 39, "oxygens_on_one_Si": 19, "O_O_bonds": 0}, "structure_from_the_learned_potentials": {"cell_angstrom": [10.5, 10.5, 30.0], "elements": "Si O O O O O O O O O Si O Si O O Si Si Si O O O O Si O O O O O Si O O Si O O O Si Si O O O O O O O O Si O Si O O Si Si Si O Si Si Si Si O O Si O O Si O O O Si O O Si O O O Hf Hf Hf O O Hf Hf O O O O Hf O O O Hf O O Hf O O O Hf O O Hf Hf Hf O Hf O O O O Hf O Hf O O O Hf Hf O O O O Hf O Hf O Hf O O O O Hf O O O O O O O Hf O O O O Hf Hf O O O Te O O Te O Te O O O O O Te O O O Te Te O Te Te O", "tags": "101111111000101100001001001001001111110001001000101111111000110011000111211211111111222211121212121221211221222221112122212122121222112111211222111111111111111111111111", "positions_angstrom": [[7.921, 9.038, 13.067], [1.604, 3.578, 8.605], [9.097, 1.549, 9.712], [0.941, 2.285, 10.757], [8.864, 8.384, 11.908], [8.137, 9.639, 9.706], [9.974, 6.444, 17.377], [8.98, 9.382, 14.296], [2.845, 8.945, 9.914], [5.848, 6.997, 8.968], [1.526, 3.075, 7.072], [8.261, 9.441, 5.341], [9.019, 2.884, 13.123], [1.726, 1.472, 7.007], [5.155, 3.899, 12.671], [2.189, 6.316, 10.652], [8.939, 3.014, 5.987], [4.393, 4.19, 7.014], [9.164, 0.213, 7.464], [5.529, 4.785, 5.956], [5.428, 9.486, 10.608], [5.599, 0.946, 6.169], [9.341, 0.075, 5.846], [3.953, 8.45, 16.191], [7.541, 5.536, 7.525], [2.897, 3.779, 6.408], [2.202, 3.468, 15.994], [0.413, 10.182, 5.584], [8.28, 0.438, 8.784], [3.805, 6.302, 10.579], [4.138, 5.215, 8.247], [7.196, 8.347, 5.973], [9.991, 9.184, 16.954], [8.493, 7.037, 9.659], [9.474, 1.402, 12.471], [9.84, 2.152, 11.009], [1.457, 8.576, 9.201], [2.323, 0.353, 16.315], [1.435, 9.415, 7.824], [3.192, 10.084, 5.936], [8.231, 4.339, 5.284], [9.28, 3.595, 11.651], [5.116, 2.912, 7.71], [6.744, 0.899, 8.499], [1.533, 4.862, 10.865], [7.1, 5.345, 5.966], [7.702, 2.66, 7.011], [7.386, 6.855, 8.469], [1.537, 6.941, 9.288], [7.171, 6.848, 5.285], [1.943, 3.435, 10.191], [4.916, 5.779, 9.533], [5.047, 3.389, 11.132], [3.106, 2.418, 19.509], [4.112, 9.946, 9.736], [9.111, 7.785, 17.307], [9.032, 8.451, 10.289], [1.708, 10.411, 6.568], [7.702, 8.119, 7.502], [9.097, 1.572, 5.195], [5.878, 3.081, 13.901], [1.834, 7.174, 12.026], [4.488, 10.1, 8.165], [6.295, 1.896, 7.308], [0.072, 8.866, 9.998], [3.51, 3.288, 10.586], [5.653, 8.899, 5.991], [4.717, 10.113, 6.556], [10.487, 3.394, 6.498], [0.759, 7.766, 19.342], [5.214, 9.448, 19.9], [5.754, 4.557, 10.218], [4.673, 5.957, 24.805], [4.252, 10.43, 18.797], [7.712, 4.106, 20.69], [6.111, 9.46, 23.278], [2.306, 2.044, 17.6], [6.336, 2.432, 21.13], [6.244, 9.537, 21.24], [2.438, 0.732, 20.594], [7.665, 7.797, 20.687], [1.441, 5.628, 14.378], [8.831, 2.492, 21.013], [6.341, 6.047, 21.175], [2.231, 5.959, 24.753], [0.861, 2.459, 23.273], [9.923, 9.459, 24.804], [4.997, 0.71, 22.987], [5.856, 7.946, 19.46], [10.245, 9.673, 19.443], [1.14, 9.58, 21.065], [10.246, 7.709, 22.99], [5.813, 3.869, 17.184], [4.998, 7.708, 22.991], [3.422, 7.262, 18.674], [10.247, 4.21, 22.988], [8.774, 2.55, 17.783], [2.231, 2.46, 24.746], [1.064, 5.881, 21.093], [8.777, 4.208, 24.382], [6.114, 2.459, 23.283], [2.316, 4.083, 20.56], [9.923, 5.958, 24.804], [2.324, 7.61, 20.6], [7.799, 3.943, 16.702], [4.997, 4.208, 22.99], [2.272, 0.707, 22.791], [3.726, 9.225, 20.708], [0.862, 5.96, 23.278], [2.231, 9.463, 24.751], [3.525, 4.207, 24.379], [7.482, 2.462, 24.76], [7.525, 4.204, 22.797], [7.864, 7.678, 16.278], [5.119, 6.023, 19.519], [10.328, 5.773, 19.302], [7.524, 0.714, 22.798], [1.356, 0.547, 18.904], [7.524, 7.709, 22.797], [4.672, 9.458, 24.802], [3.525, 0.707, 24.376], [1.341, 2.384, 21.223], [6.111, 5.958, 23.28], [8.79, 6.094, 20.62], [3.526, 7.707, 24.38], [7.482, 9.462, 24.751], [8.87, 9.506, 20.932], [2.275, 4.21, 22.792], [1.52, 8.582, 14.645], [8.776, 7.708, 24.38], [9.925, 2.458, 24.802], [10.246, 0.708, 22.986], [8.666, 8.189, 18.815], [0.179, 2.444, 16.998], [4.672, 2.456, 24.805], [9.114, 4.09, 19.058], [3.571, 5.787, 20.755], [7.743, 0.901, 20.718], [7.482, 5.96, 24.753], [1.291, 4.447, 18.919], [7.074, 10.286, 12.588], [2.274, 7.708, 22.796], [0.862, 9.459, 23.277], [8.777, 0.708, 24.381], [6.538, 10.378, 19.14], [5.478, 6.249, 17.045], [9.158, 5.992, 14.365], [7.436, 6.376, 14.914], [4.37, 2.119, 17.162], [3.942, 4.721, 18.107], [5.613, 0.6, 17.532], [6.391, 4.527, 19.118], [5.191, 0.359, 12.068], [10.222, 3.103, 14.259], [5.374, 1.563, 13.946], [8.416, 0.983, 16.175], [6.997, 7.818, 13.688], [3.695, 0.728, 10.612], [3.572, 6.355, 16.998], [6.694, 2.121, 18.028], [5.904, 1.967, 11.173], [5.515, 3.931, 15.222], [0.65, 7.097, 13.551], [9.851, 0.057, 15.515], [7.547, 3.141, 13.695], [3.098, 9.664, 15.083], [0.455, 4.125, 15.734], [9.074, 0.808, 18.994]]}, "structure_after_r2SCAN": {"cell_angstrom": [10.5, 10.5, 30.0], "elements": "Si O O O O O O O O O Si O Si O O Si Si Si O O O O Si O O O O O Si O O Si O O O Si Si O O O O O O O O Si O Si O O Si Si Si O Si Si Si Si O O Si O O Si O O O Si O O Si O O O Hf Hf Hf O O Hf Hf O O O O Hf O O O Hf O O Hf O O O Hf O O Hf Hf Hf O Hf O O O O Hf O Hf O O O Hf Hf O O O O Hf O Hf O Hf O O O O Hf O O O O O O O Hf O O O O Hf Hf O O O Te O O Te O Te O O O O O Te O O O Te Te O Te Te O", "tags": "101111111000101100001001001001001111110001001000101111111000110011000111211211111111222211121212121221211221222221112122212122121222112111211222111111111111111111111111", "positions_angstrom": [[7.766, 9.082, 12.966], [1.604, 3.578, 8.605], [9.078, 1.556, 9.704], [0.874, 2.343, 10.788], [8.774, 8.425, 11.866], [8.133, 9.626, 9.672], [9.689, 6.642, 17.152], [8.766, 9.407, 14.23], [2.833, 8.96, 9.915], [5.848, 6.997, 8.968], [1.526, 3.075, 7.072], [8.261, 9.441, 5.341], [8.873, 3.048, 13.039], [1.726, 1.472, 7.007], [5.013, 3.967, 12.557], [2.209, 6.332, 10.647], [8.939, 3.014, 5.987], [4.393, 4.19, 7.014], [9.164, 0.213, 7.464], [5.529, 4.785, 5.956], [5.388, 9.525, 10.621], [5.599, 0.946, 6.169], [9.341, 0.075, 5.846], [3.635, 8.383, 15.792], [7.541, 5.536, 7.525], [2.897, 3.779, 6.408], [2.023, 3.504, 15.82], [0.413, 10.182, 5.584], [8.28, 0.438, 8.784], [3.822, 6.301, 10.576], [4.138, 5.215, 8.247], [7.196, 8.347, 5.973], [9.689, 9.377, 16.783], [8.5, 7.022, 9.648], [9.344, 1.533, 12.467], [9.765, 2.224, 10.995], [1.459, 8.571, 9.196], [2.068, 0.326, 15.996], [1.435, 9.415, 7.824], [3.192, 10.084, 5.936], [8.231, 4.339, 5.284], [9.169, 3.685, 11.539], [5.116, 2.912, 7.71], [6.744, 0.899, 8.499], [1.52, 4.89, 10.864], [7.1, 5.345, 5.966], [7.702, 2.66, 7.011], [7.386, 6.855, 8.469], [1.567, 6.941, 9.266], [7.171, 6.848, 5.285], [1.902, 3.457, 10.19], [4.921, 5.78, 9.521], [4.999, 3.397, 11.049], [2.79, 2.498, 19.237], [4.092, 9.974, 9.733], [8.81, 7.967, 17.09], [9.017, 8.446, 10.267], [1.708, 10.411, 6.568], [7.702, 8.119, 7.502], [9.097, 1.572, 5.195], [5.742, 3.204, 13.804], [1.866, 7.199, 12.01], [4.488, 10.1, 8.165], [6.295, 1.896, 7.308], [0.07, 8.83, 10.008], [3.474, 3.295, 10.499], [5.653, 8.899, 5.991], [4.717, 10.113, 6.556], [10.487, 3.394, 6.498], [0.46, 7.961, 19.111], [4.896, 9.614, 19.565], [5.763, 4.541, 10.156], [4.334, 6.159, 24.55], [4.026, 10.397, 18.255], [7.432, 4.295, 20.458], [5.773, 9.662, 23.023], [2.106, 1.982, 17.33], [6.019, 2.63, 20.866], [5.878, 9.708, 20.968], [2.05, 0.929, 20.394], [7.334, 7.992, 20.448], [1.266, 5.652, 14.281], [8.514, 2.665, 20.769], [6.019, 6.244, 20.931], [1.893, 6.161, 24.498], [0.523, 2.661, 23.018], [9.585, 9.661, 24.549], [4.658, 0.912, 22.732], [5.55, 8.105, 19.184], [9.92, 9.842, 19.205], [0.794, 9.777, 20.838], [9.907, 7.911, 22.735], [5.56, 3.968, 17.018], [4.66, 7.91, 22.736], [3.099, 7.385, 18.413], [9.909, 4.412, 22.734], [8.551, 2.71, 17.566], [1.893, 2.662, 24.491], [0.756, 6.07, 20.838], [8.439, 4.41, 24.126], [5.776, 2.661, 23.028], [2.023, 4.283, 20.251], [9.585, 6.16, 24.549], [2.017, 7.8, 20.342], [7.536, 4.102, 16.506], [4.659, 4.41, 22.735], [1.934, 0.909, 22.536], [3.386, 9.482, 20.357], [0.524, 6.162, 23.023], [1.893, 9.665, 24.496], [3.187, 4.409, 24.124], [7.144, 2.664, 24.505], [7.187, 4.406, 22.542], [7.523, 7.812, 16.122], [4.824, 6.186, 19.287], [10.007, 5.978, 19.075], [7.186, 0.916, 22.542], [1.077, 0.624, 18.634], [7.186, 7.911, 22.542], [4.334, 9.66, 24.547], [3.187, 0.909, 24.121], [1.003, 2.611, 20.946], [5.773, 6.16, 23.025], [8.473, 6.288, 20.399], [3.188, 7.909, 24.125], [7.143, 9.664, 24.496], [8.53, 9.696, 20.698], [1.937, 4.412, 22.537], [1.124, 8.536, 14.429], [8.438, 7.91, 24.125], [9.587, 2.66, 24.546], [9.907, 0.91, 22.731], [8.354, 8.358, 18.597], [-0.018, 2.519, 16.822], [4.334, 2.658, 24.55], [8.854, 4.261, 18.835], [3.267, 5.976, 20.526], [7.41, 1.087, 20.472], [7.144, 6.162, 24.498], [1.006, 4.715, 18.645], [7.011, 10.392, 12.498], [1.936, 7.91, 22.541], [0.524, 9.661, 23.022], [8.439, 0.91, 24.126], [6.234, 10.564, 18.898], [5.135, 6.32, 16.85], [8.949, 6.167, 14.309], [7.202, 6.476, 14.775], [4.183, 2.163, 16.891], [3.647, 4.802, 17.982], [5.459, 0.69, 17.187], [6.129, 4.707, 18.897], [5.135, 0.409, 12.06], [10.058, 3.316, 14.152], [5.331, 1.66, 13.869], [8.206, 1.161, 15.917], [6.78, 7.885, 13.505], [3.64, 0.762, 10.577], [3.242, 6.375, 16.81], [6.472, 2.239, 17.804], [5.842, 1.985, 11.129], [5.273, 4.075, 15.066], [0.46, 7.033, 13.332], [9.625, 0.193, 15.306], [7.403, 3.346, 13.584], [2.757, 9.603, 14.752], [0.316, 4.252, 15.646], [8.784, 0.989, 18.766]]}, "run_times": ["melt and quench of 2 cells with the learned potential PET-MAD, 64 runs (168 atoms): 2,813 to 6,024 s each on 4 vCPUs (AMD EPYC, Intel Xeon).", "r²SCAN relaxation, 128 runs (168 atoms): 122 to 810 s each on 16 vCPUs (AMD EPYC, Intel Xeon).", "HSE06 single point, 4 runs (168 atoms): 427 to 714 s each on 16 vCPUs (AMD EPYC, Intel Xeon)."]}